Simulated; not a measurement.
{"formula": "CdIn4P4Se", "space_group": "R3m", "property": "point defect", "of": {"defect": "Sn on In's site", "site": ["In", "3a", 0, 0, 0.7967]}, "method": {"name": "DD-RSH-CAM supercell at one k-point, with the atoms held where r²SCAN+rVV10 left them after a search in PBEsol, and corrected for its size", "program": "VASP 6.6.1, with our DFT code for the band gap and the permittivities, and pydefect 0.10.1 for the correction", "known_error": "Seventeen donors' levels were 0.19 eV from measured ones on average, but the six deeper than 0.1 eV were 0.4 off and the worst 1.7."}, "notes": ["Charges from +1 to −1 were calculated, in a supercell of 70 atoms whose images lie 11.1 Å apart. There, at one mean-value k-point, away from Γ, VASP relaxed twelve defect structures with PBEsol, and then, with r²SCAN+rVV10, the best at each charge that the defect held. A relaxation stops, often at its first step in the second functional, once it is predicted to gain under 4 meV more in the first or 8 meV in the second, and that gain is counted. One that runs out of steps may have up to 50 meV left. The size correction (after Kumagai and Oba) uses a static permittivity of 12.1 to 12.2 by axis. Of three sites it is on the one that is lowest at a charge of +1, by 0.17 and 0.39 eV in PBEsol. Its other charges were started only there, and on another site its levels may differ. Of the four sites that In has, only three were calculated.", "Only the nearest neighbours are listed, so longer bonds may be left out.", "A shallow level's depth isn't the hybrid's own, since the model takes its mass and permittivity from the study in r²SCAN."], "caution": "The crystal's structure or ground state is in some doubt; see the notes after the results.", "structure": {"cell": {"a": 4.178, "c": 51.618}, "sites": [["Cd", "3a", 0, 0, 0], ["In", "3a", 0, 0, 0.1957], ["In", "3a", 0, 0, 0.3977], ["In", "3a", 0, 0, 0.5945], ["In", "3a", 0, 0, 0.7967], ["P", "3a", 0, 0, 0.0484], ["P", "3a", 0, 0, 0.2455], ["P", "3a", 0, 0, 0.4475], ["P", "3a", 0, 0, 0.8464], ["Se", "3a", 0, 0, 0.645]], "relaxed_in": "r²SCAN+rVV10", "starting_structure": "a calculated one, made by putting other elements into a structure from the Materials Project or the Crystallography Open Database and relaxing it with the learned potential PET-OMat"}, "values": {"host_band_gap_eV": 1.34, "stable_charges": [1, 0], "transition_levels": [{"charges": "+1/0", "above_valence_band_eV": 1.34, "below_conduction_band_eV": 0.0, "kind": "shallow donor"}]}, "ground_state": {"method": "r²SCAN+rVV10", "program": "our DFT code", "energy_above_hull_meV_per_atom": 11, "magnetic_order": "none"}, "notes_on_the_results": {"notes": ["VASP then ran DD-RSH-CAM on two of the defect's structures and on the perfect cell, with the atoms held. Those are the states that were stable in r²SCAN or might become so, and the hybrid hasn't tested any other charge. The valence-band top is the perfect cell's highest level, moved by r²SCAN's step from its k-point to the true top, and the gap of 1.3 eV is DD-RSH-CAM's by our DFT code. DD-RSH-CAM's share of exact exchange falls from 100% at short range to 11% at long range, which is the inverse of the crystal's electronic permittivity, and is half way between at 0.4 Å.", "As the Fermi level rises through the gap, the defect's charge goes from +1 to 0. (+1/0) is shallow: no deeper state of its electron was found, and a hydrogen-like model with a calculated band mass of 0.098 free-electron masses binds it by under 0.01 eV. No negative state was found to be stable in the gap.", "Counting from the valence-band top, the study from r²SCAN+rVV10's energies, in HSE06's gap of 1.2 eV, has (+1/0) shallow, under 0.01 eV from the conduction-band bottom by a hydrogen-like model.", "At a charge of +1, it has 4 P at 2.53 Å, where In had 4 P at 2.55 Å.", "The remaining notes are on the crystal's structure and ground state.", "At its size, the gap in r²SCAN+rVV10 is typically 20 to 40% too narrow, by our tests, and can be under half the real one."]}, "run_times": {"this_property": ["Our DFT code, r²SCAN DFPT permittivity and Born charges with their ground state (10 atoms, 121 k-points, 484-point k-mesh for the density and further k-points of its own for the field's response): 80 s on 16 vCPUs (AMD EPYC).", "Our DFT code, RPA@r²SCAN dielectric matrix at one q-point with its ground state (10 atoms, 4 k-points, 1,085 empty bands, 150 eV screening cutoff): 25 s on 16 vCPUs (AMD EPYC).", "Our DFT code, DD-RSH-CAM single point (10 atoms, 100 k-points): 2.7 min on 16 vCPUs (AMD EPYC).", "Our DFT code, DD-RSH-CAM's screened stand-in single point with band energies (10 atoms, 100 k-points, bands at 1 k-point): 94 s on 16 vCPUs (AMD EPYC).", "Our DFT code, r²SCAN single point, 2 runs (10 atoms): 10 s (49 k-points) and 15 s (196 k-points) on 4 vCPUs.", "Our DFT code, r²SCAN single point with band energies, 2 runs (10 atoms, 121 k-points): 14 s (bands at 3 k-points) and 24 s (bands at 72 k-points) on 4 vCPUs (AMD EPYC).", "Our DFT code, HSE06 single point with band energies (10 atoms, 100 k-points, bands at 1 k-point): 2.1 min on 16 vCPUs (AMD EPYC).", "Our DFT code, r²SCAN single point with band energies (10 atoms, 100 k-points, bands at 4 k-points): 13 s on 4 vCPUs (AMD EPYC).", "Our DFT code, r²SCAN DFPT Γ-point phonons, permittivity and Born charges with their ground state (10 atoms, 121 k-points, 484-point k-mesh for the density and further k-points of its own for the field's response): 2.1 min on 16 vCPUs (AMD EPYC).", "pydefect, finite-size charge corrections, 16 runs: 2 to 4 s each on 4 vCPUs (AMD EPYC), summing to 49 s.", "Its runs, timed or not, include those on the perfect crystal, and the semilocal search for the defect's structures."]}}